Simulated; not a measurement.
{"formula": "FeS2", "space_group": "Pa-3", "property": "sound speeds, the Debye temperature, and rough estimates of the thermal conductivity", "method": {"name": "Christoffel's equation for sound, starting from the crystal as relaxed in r²SCAN", "program": "VASP 6.6.1", "run_in": "r²SCAN", "by_quantity": ["Debye temperature, longitudinal speed of sound, transverse speed of sound: r²SCAN, from the elastic constants"], "in_general": "The elastic constants, from strained cells in the ground state's own method, give the speeds and the Debye temperature. Cahill's model gives the conductivity of a glass, and Slack's formula a rough one for the crystal, with no scattering calculated and the anharmonicity guessed from Poisson's ratio. In our test on 51 measured crystals, with r²SCAN's elastic constants, Slack's was typically off by a factor of 2.6, either way. The ground state's own program gives the stresses. Our own scripts fit the elastic constants to them, and apply the published formulas."}, "structure": {"cell": {"a": 5.403}, "sites": [["Fe", "4a", 0, 0, 0], ["S", "8c", 0.385, 0.385, 0.385]], "relaxed_in": "r²SCAN", "starting_structure": "a measured one from the Crystallography Open Database"}, "values": {"longitudinal_sound_speed_of_a_polycrystal_in_km/s": 8.22, "shear_sound_speed_of_a_polycrystal_in_km/s": 5.35, "Debye_mean_of_the_sound_speeds_in_km/s": 5.84, "highest_sound_speed_in_any_direction_in_km/s": 8.89, "lowest_sound_speed_in_any_direction_in_km/s": 4.9, "acoustic_impedance_of_a_polycrystal_in_MRayl": 41.5, "Debye_temperature_from_the_elastic_constants_in_K": 737, "least_lattice_thermal_conductivity_at_300_K_by_Cahill's_model_in_W/(m_K)": 1.41, "lattice_thermal_conductivity_at_300_K_by_Slack's_formula_in_W/(m_K)": 72.7}, "notes_on_the_results": {"notes": ["Sound, from the elastic constants by VASP's r²SCAN: in a polycrystal 8.22 km/s lengthwise and 5.35 in shear, from a bulk modulus of 148 GPa, a shear modulus of 145 GPa and a density of 5.05 g/cm³. Its acoustic impedance is 41.5 MRayl.", "The three waves' speeds in km/s are 8.89, 4.90 and 4.90 along a. Over all directions they range from 4.90 to 8.89.", "Debye temperature: 737 K, from a mean speed of 5.84 km/s, which is over the single crystal's directions and weights the slowest waves most.", "Cahill's model gives 1.41 W/(m K) at 300 K for the conductivity that its lattice would have as a glass, which is roughly the least that it could have.", "Slack's formula gives 73 W/(m K) at 300 K, for 12 atoms in the primitive cell and a Grüneisen parameter of 1.06, which is only guessed from Poisson's ratio, 0.13. No scattering of phonons was calculated."]}, "run_times": {"this_calculation": ["The learned potential PET-OMat, finite-difference Hessian to precondition DFT's relaxation, 2 runs (12 atoms): 9 to 10 s each on 4 vCPUs (AMD EPYC).", "VASP, r²SCAN relaxation in a fixed cell for the elastic constants, 2 runs (12 atoms, 432 k-points, 3 steps): 18 to 22 min each on 16 vCPUs (AMD EPYC).", "Together these used 10 vCPU-hours."]}}